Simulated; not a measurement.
{"formula": "(XeF2)(IF5)", "space_group": "I4/m", "property": "band gap", "method": {"name": "HSE06, without phonons or spin–orbit coupling, but for the values that name the coupling", "program": "dft", "known_error": "In our tests on crystals of molecules or rare-gas atoms, HSE06's gap was 2 to 4.6 eV narrower than our G₀W₀'s and 3.8 narrower than one measured band gap, though 0.3 above one edge of absorption."}, "notes": ["The change that spin–orbit coupling makes to the gap is from HSE06 made self-consistent with it.", "Coordinates of k are in the reciprocal axes of the conventional cell."], "values": {"band_gap_eV": 4.88, "gap_type": "indirect", "valence_top_at": "Γ", "conduction_bottom_at": "zone-boundary point k = (0.5, 0.5, 0)", "least_direct_gap_eV": 5.07, "least_direct_gap_at": "zone-boundary point k = (0.5, 0.5, 0)", "band_gap_with_spin_orbit_eV": 4.8, "least_direct_gap_with_spin_orbit_eV": 4.88}, "structure": {"cell": {"a": 7.468, "c": 10.64}, "sites": [["Xe", "4c", 0, 0.5, 0], ["I", "4e", 0, 0, 0.2082], ["F", "4e", 0, 0, 0.3817], ["F", "8h", 0.1033, 0.2488, 0], ["F", "16i", 0.0643, 0.7573, 0.2387]], "relaxed_in": "r²SCAN+rVV10", "starting_structure": "a measured one from the Crystallography Open Database"}, "ground_state": {"method": "r²SCAN+rVV10", "program": "dft", "energy_above_hull_meV_per_atom": 0, "band_gap_eV": 3.68, "band_gap_with_spin_orbit_eV": 3.62, "magnetic_order": "none"}, "notes_on_the_results": {"notes": ["The remaining notes are on the crystal's structure and ground state.", "Its volume ends 7% smaller than in the measured structure from which it began. The calculation leaves out thermal and zero-point expansion."]}, "run_times": {"this_property": ["HSE06 single point with band energies (18 atoms, 16 k-points, bands at 3 k-points): 39 s on 16 vCPUs (Intel Xeon).", "HSE06 single point (18 atoms, 16 k-points): 7 s on 16 vCPUs (AMD EPYC).", "HSE06+SOC single point (18 atoms, 16 k-points): 1.9 min on 16 vCPUs (Intel Xeon).", "Together these used 43 vCPU-minutes."]}}